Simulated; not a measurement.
{"formula": "CuMnS2", "space_group": "Cm", "property": "orbital make-up of the electronic states", "method": {"name": "r²SCAN, with Löwdin's projections of the states", "program": "our DFT code", "known_error": "In our tests on 61 crystals, our DFT code and VASP agreed within 0.05 eV on a centre and 1 point on a share nine times in ten, but another choice of orbitals often changes a share by 10 to 60% of itself, and typically moves a centre by 0.1 eV, or by 0.3 for an early metal's d and 0.7 for a metal's p."}, "notes": ["Our DFT code projects the states on free atoms' orbitals, made orthogonal by Löwdin's method, and our own script averages over energy, so counts and shares are approximate.", "A shell's centre is the mean energy of the middle 80% of its filled states, over all its element's atoms, and its marks are the means around their 10% and 90% points. Its count includes its share of the bonds, so a formally empty shell has one too.", "Energies are from the Fermi level, and states are counted down to −12 eV, or −17 for S 3p. A shell may have gaps between its marks, so its centre is a mean and needn't be a level. Weight in a distant band can pull a mark far out, and the centre too.", "Densities of states are of both spins, and are converged to about 5%, except beside narrow peaks and in dips. Those at the Fermi level are averaged over about 0.1 eV, so beside a steep edge they take in its tail.", "The rest of the states lies in shells that aren't named, such as most elements' outer s, or in no orbital, as between the atoms. Most metals' empty p shells aren't projected on, so their neighbours' counts and shares take in part of that weight.", "The remaining notes are on the crystal's structure and ground state.", "Another structure of this formula, one from OQMD in space group I-42d, lies 78 meV per atom below the crystal.", "Without a U, r²SCAN can turn an insulating sulfide or selenide with moments into a metal, as r²SCAN did GaV₄S₈ in our tests, though most such metals had no gap in HSE06 either.", "r²SCAN can give a metal moments that are too large, or that the real one lacks, and can choose the wrong order."], "values": {"filled_shells": {"Cu 3d": {"electrons_per_atom": 9.6, "centre_eV": -2.41, "lower_mark_eV": -4.3, "upper_mark_eV": -1.0}, "Mn 3d": {"electrons_per_atom": 5.4, "centre_eV": -3.15, "lower_mark_eV": -5.0, "upper_mark_eV": -1.1}, "S 3p": {"electrons_per_atom": 4.8, "centre_eV": -3.68, "lower_mark_eV": -5.7, "upper_mark_eV": -0.9}}, "states_at_the_fermi_level_per_eV_per_atom": 0.31, "mean_states_per_eV_per_atom_in_ranges_from_the_fermi_level": {"−1.5 to 0 eV": 0.74, "−0.3 to 0 eV": 0.48, "0 to 0.3 eV": 0.22, "0 to 1.5 eV": 0.17}, "shares_at_the_fermi_level_percent": {"S 3p": 49, "Cu 3d": 25, "Mn 3d": 22, "the rest": 4}, "states_at_the_fermi_level_per_eV_per_atom_of_its_element": {"Cu 3d": 0.31, "Mn 3d": 0.27, "S 3p": 0.31}}, "structure": {"cell": {"a": 14.789, "b": 3.549, "c": 5.836, "beta": 97.87}, "sites": [["Cu", "2a", 0, 0, 0], ["Cu", "2a", 0.0982, 0, 0.4067], ["Mn", "2a", 0.3647, 0, 0.0756], ["Mn", "2a", 0.7016, 0, 0.997], ["S", "2a", 0.1187, 0, 0.7919], ["S", "2a", 0.2389, 0, 0.2725], ["S", "2a", 0.5066, 0, 0.2791], ["S", "2a", 0.8491, 0, 0.8208]], "relaxed_in": "r²SCAN", "starting_structure": "a calculated one from the Alexandria database"}, "ground_state": {"method": "r²SCAN", "program": "our DFT code", "energy_above_hull_meV_per_atom": 92, "magnetic_order": "antiferromagnetic"}, "notes_on_the_results": {"notes": ["Within 1.5 eV of the Fermi level the density of states, per eV and atom and averaged over about 0.1 eV, is highest (1.21) at the lower end of that range. Unaveraged, it is under 0.002, as in a gap or a very light band, from about +1.18 to +1.48 eV.", "The remaining notes are on the crystal's structure and ground state.", "The crystal's relaxation began in space group P1 with 8 atoms in the primitive cell, and ended within 0.03 Å of the higher symmetry of space group Cm."]}, "run_times": {"this_property": ["Our DFT code, r²SCAN single point with density of states (16 atoms, 150 k-points, 1,026-point k-mesh for the density of states, spin-polarised): 8.8 min on 16 vCPUs (Intel Xeon)."]}}